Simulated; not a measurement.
{"formula": "Cr2IrN", "space_group": "R3m", "property": "plasma frequency and Fermi velocity", "method": {"name": "r²SCAN", "program": "The DFT code and BoltzTraP2 26.3.1", "known_error": "In our tests on 28 metals, its plasma frequencies missed the measured ones by 13% in the median and were mostly too high, most of all in the magnets Fe and FeSn, at 1.7 and 2.6 times the measured."}, "notes": ["BoltzTraP2 interpolated the bands from 15226 irreducible k-points. The sums over the Fermi surface are at 300 K, without spin–orbit coupling, averaged over magnetic domains. The plasma frequency is Drude's, unscreened. All electrons are taken to have one mean free path λ, which isn't calculated. Correlations that make electrons heavier are left out.", "These are the figures of the magnetic order that is given, and can change much with that order.", "The remaining notes are on the crystal's structure and ground state.", "r²SCAN can give a metal moments that are too large, or that the real one lacks, and can choose the wrong order."], "caution": "The crystal's structure or ground state is in some doubt; see the notes after the results.", "structure": {"cell": {"a": 2.767, "c": 20.135}, "sites": [["Cr", "3a", 0, 0, 0], ["Cr", "3a", 0, 0, 0.2121], ["Ir", "3a", 0, 0, 0.4405], ["N", "3a", 0, 0, 0.6048]], "relaxed_in": "r²SCAN", "starting_structure": "a calculated one from the Alexandria database"}, "values": {"plasma_frequency_eV": 2.64, "rms_fermi_velocity_1e5_m_per_s": 2.55, "resistivity_times_mean_free_path_1e-16_ohm_m2": 21.3, "lowest_plasma_frequency_eV": 1.44, "highest_plasma_frequency_eV": 3.06, "resistivity_times_mean_free_path_along_best_axis_1e-16_ohm_m2": 16.9, "resistivity_times_mean_free_path_along_worst_axis_1e-16_ohm_m2": 43.8}, "ground_state": {"method": "r²SCAN", "program": "dft", "energy_above_hull_meV_per_atom": 110, "magnetic_order": "antiferromagnetic"}, "notes_on_the_results": {"notes": ["The plasma frequency is 3.06 eV in the ab plane and 1.44 along c, with a root mean square of 2.64. On their own k-mesh, these sums have 0.46 states per eV and atom at the Fermi level.", "The resistivity times λ is 16.9 × 10⁻¹⁶ Ω m² in the ab plane and 43.8 along c, with a harmonic mean of 21.3.", "The remaining notes are on the crystal's structure and ground state.", "In its magnetic order, a distortion strains the crystal by up to 0.6% and shifts atoms by up to 0.08 Å, which is averaged out in the structure that is given."]}, "run_times": {"this_property": ["r²SCAN single point with band energies, 56 runs (16 atoms, 1,568 k-points, spin-polarised): from 1.7 min (bands at 137 k-points) to 3.6 min (bands at 483 k-points) on 16 vCPUs, summing to 2.5 h.", "BoltzTraP2, band interpolation and Boltzmann transport, 4 runs (16 atoms, 16 bands): from 5 s (137 irreducible k-points) to 44 s (2,414 irreducible k-points) on 4 vCPUs (AMD EPYC), summing to 66 s.", "BoltzTraP2, band interpolation and Boltzmann transport, 2 runs (16 atoms, 16 bands): 2.4 min (7,200 irreducible k-points) and 13 min (15,226 irreducible k-points) on 32 vCPUs (Intel Xeon).", "Together these used 48 vCPU-hours."]}}